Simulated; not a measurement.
{"formula": "Na5IrO6", "space_group": "C2/m", "property": "Bader charges", "method": {"name": "r²SCAN, with Bader's analysis of the density", "program": "our DFT code", "known_error": "In our tests on over 100 crystals, our DFT code's and VASP's mean charges of an element differed by 0.01 e in the median, and by about 0.3 e at most, in perchlorates, where our DFT code's match a calculation with all the electrons."}, "notes": ["Sites are numbered by element in the order of the structure's list, and are given only where an element's atoms differ by 0.05 e or more.", "A Bader charge is not an oxidation state: in a salt it's usually smaller, and in an alloy it also counts how the atoms share the space.", "Our own script averages the atoms' charges, and gives any maximum of the density on a bond between two like atoms of a non-metal or metalloid to those atoms.", "Electrons between the atoms, as in an electride, count as an atom's unless the density has a maximum there.", "The values leave out spin–orbit coupling.", "The remaining notes are on the crystal's structure and ground state.", "Without a U, r²SCAN can turn an insulating oxide or halide with moments into a metal.", "The magnetic orders were compared without spin–orbit coupling, which is strong on Ir, and can change which is lowest.", "r²SCAN can give a metal moments that are too large, or that the real one lacks, and can choose the wrong order."], "structure": {"cell": {"a": 5.638, "b": 9.69, "c": 5.548, "beta": 110.56}, "sites": [["Na", "2a", 0, 0, 0], ["Na", "4g", 0, 0.3257, 0], ["Na", "4h", 0, 0.1668, 0.5], ["Ir", "2d", 0, 0.5, 0.5], ["O", "4i", 0.2957, 0, 0.7085], ["O", "8j", 0.212, 0.3596, 0.7169]], "relaxed_in": "r²SCAN", "starting_structure": "a calculated one from the Open Quantum Materials Database"}, "values": {"mean_charges_e": {"Na": 0.87, "Ir": 2.39, "O": -1.12}, "charges_of_unlike_sites_e": {"O1": -1.09, "O2": -1.14}, "mean_basin_volumes_Å3": {"Na": 7.9, "Ir": 10.3, "O": 15.3}}, "ground_state": {"method": "r²SCAN", "program": "our DFT code", "energy_above_hull_meV_per_atom": 0, "magnetic_order": "ferromagnetic"}, "run_times": {"this_property": ["Our DFT code, r²SCAN single point with Bader charges (12 atoms, 768 k-points, spin-polarised): 39 s on 16 vCPUs (AMD EPYC)."]}}